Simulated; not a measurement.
{"formula": "Ag3TiF7", "space_group": "R3m", "property": "elastic stiffness", "method": {"name": "r²SCAN, from the stresses under strains of about 1% with the atoms relaxed, at 0 K", "program": "dft", "known_error": "In our tests of r²SCAN on semiconductors and insulators without moments, the bulk modulus was typically 6% from the measured one (167 crystals), and the shear modulus 4%, mostly too high (57)."}, "notes": ["The constants are the independent ones, in Voigt's notation, with x along a and y in the plane of a and b.", "The first three moduli are a polycrystal's, as Hill's means of Reuss's and Voigt's bounds, and they give the sound speeds and the Debye temperature. The hydrostatic bulk modulus is a single crystal's, in the limit of zero pressure. The minimum conductivity is Cahill's estimate of what vibrations alone would carry in the same solid fully disordered, at high temperature, and isn't the crystal's.", "An elastically stable crystal can still have unstable vibrations.", "The remaining notes are on the crystal's structure and ground state.", "r²SCAN puts Cu's and Ag's filled d levels too high, so such a compound's gap is typically 1 to 2 eV too narrow, and can close."], "values": {"bulk_modulus_GPa": 70.3, "shear_modulus_GPa": 18.9, "young_modulus_GPa": 52.1, "poisson_ratio": 0.38, "elastically_stable": true, "elastic_constants_GPa": {"C11": 91.3, "C12": 53.9, "C13": 59.0, "C33": 111, "C44": 20.5, "C14": 7.1}, "density_g_per_cm3": 5.76, "hydrostatic_bulk_modulus_GPa": 69.8, "bulk_modulus_bounds_GPa": [69.8, 70.8], "shear_modulus_bounds_GPa": [17.8, 20.0], "universal_anisotropy_index": 0.65, "bulk_over_shear_modulus": 3.72, "young_moduli_along_x_y_z_GPa": [46.6, 46.6, 62.9], "linear_compressibilities_along_x_y_z_per_TPa": [5.68, 5.68, 2.98], "longitudinal_sound_speed_km_per_s": 4.07, "transverse_sound_speed_km_per_s": 1.81, "mean_sound_speed_km_per_s": 2.04, "debye_temperature_K": 257, "minimum_lattice_thermal_conductivity_W_per_m_K": 0.77}, "structure": {"cell": {"a": 7.198, "c": 9.718}, "sites": [["Ag", "9b", 0.1387, 0.8613, 0], ["Ti", "3a", 0, 0, 0.6222], ["F", "3a", 0, 0, 0.4251], ["F", "9b", 0.1188, 0.8812, 0.7574], ["F", "9b", 0.1834, 0.8166, 0.2424]], "relaxed_in": "r²SCAN", "starting_structure": "a calculated one from the Alexandria database"}, "ground_state": {"method": "r²SCAN", "program": "dft", "energy_above_hull_meV_per_atom": 31, "magnetic_order": "none"}, "run_times": {"this_property": ["r²SCAN relaxation in a fixed cell for the elastic constants, 4 runs (11 atoms, 112 k-points): from 13 s (4 steps) to 19 s (5 steps) on 16 vCPUs, summing to 65 s.", "r²SCAN relaxation in a fixed cell for the elastic constants (11 atoms, 112 k-points, 4 steps): 23 s on 4 vCPUs (AMD EPYC).", "Together these used 19 vCPU-minutes."]}}